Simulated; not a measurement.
{"series": "Ions by the loss of X from SbClX, in the gas", "what_changes": "the ligand X", "about": "These values are gathered from the members' own records, and the series may have further members that aren't given here. A pair of members is compared in the methods that have both. The methods disagree on it if two put it in opposite orders, each by more than any stated margin, and it's otherwise too close to tell if one is within that margin. Signs are counted likewise. A percentage is null where the mean size is within the margin. Agreement between methods doesn't show that they're right.", "quantities": [{"quantity": "the threshold at 0 K of dissociative attachment, with the electron on what is lost, in eV", "methods_and_checks": ["A threshold is the least energy that an electron has to bring for the parts at rest, with no barrier or resonance calculated, and a negative one means that the step gives out energy. Single points in PySCF, in a triple-zeta basis with diffuse functions (quadruple zeta for CCSD(T)), on ωB97X-D3(BJ) structures, with a shared spin–orbit shift and, unless the value is vertical, zero-point energy. A member may never have been made. Each ion has the lowest form that any start reached. Other isomers weren't searched for, and may lie lower. Thresholds of attachment aren't checked against measurements."], "members": [{"member": "e⁻ + SbHCl → SbCl + H⁻ (X = H)", "ωB97M-V": 1.76, "PBE0-D3(BJ)": 1.87, "r²SCAN-D4": 1.81, "B2GP-PLYP-D3(BJ)": 1.92, "CCSD(T)": 1.76}, {"member": "e⁻ + SbFCl → SbCl + F⁻ (X = F)", "ωB97M-V": 1.02, "PBE0-D3(BJ)": 1.03, "r²SCAN-D4": 1.1, "B2GP-PLYP-D3(BJ)": 0.97, "CCSD(T)": 1.01}, {"member": "e⁻ + SbCl2 → SbCl + Cl⁻ (X = Cl)", "ωB97M-V": -0.36, "PBE0-D3(BJ)": -0.27, "r²SCAN-D4": -0.3, "B2GP-PLYP-D3(BJ)": -0.34, "CCSD(T)": -0.38}, {"member": "e⁻ + SbClBr → SbCl + Br⁻ (X = Br)", "ωB97M-V": -0.62, "PBE0-D3(BJ)": -0.51, "r²SCAN-D4": -0.55, "B2GP-PLYP-D3(BJ)": -0.56, "CCSD(T)": -0.66}], "agreement": {"margin": 0.05, "all methods": {"on_each_member's_sign": {"agree": 4, "disagree": 0}, "on_each_pair's_order": {"agree": 6, "disagree": 0}}, "PBE0-D3(BJ) against ωB97M-V": {"on_each_member's_sign": {"agree": 4, "disagree": 0}, "on_each_pair's_order": {"agree": 6, "disagree": 0}, "mean_difference": 0.08, "mean_absolute_difference_as_percent_of_the_mean_size": 8.5, "mean_absolute_difference_in_changes_between_members_as_percent_of_their_mean_size": 3.8}, "r²SCAN-D4 against ωB97M-V": {"on_each_member's_sign": {"agree": 4, "disagree": 0}, "on_each_pair's_order": {"agree": 6, "disagree": 0}, "mean_difference": 0.065, "mean_absolute_difference_as_percent_of_the_mean_size": 6.9, "mean_absolute_difference_in_changes_between_members_as_percent_of_their_mean_size": 1.2}, "B2GP-PLYP-D3(BJ) against ωB97M-V": {"on_each_member's_sign": {"agree": 4, "disagree": 0}, "on_each_pair's_order": {"agree": 6, "disagree": 0}, "mean_difference": 0.0475, "mean_absolute_difference_as_percent_of_the_mean_size": 7.7, "mean_absolute_difference_in_changes_between_members_as_percent_of_their_mean_size": 7.9}, "CCSD(T) against ωB97M-V": {"on_each_member's_sign": {"agree": 4, "disagree": 0}, "on_each_pair's_order": {"agree": 6, "disagree": 0}, "mean_difference": -0.0175, "mean_absolute_difference_as_percent_of_the_mean_size": 1.9, "mean_absolute_difference_in_changes_between_members_as_percent_of_their_mean_size": 1.5}}}, {"quantity": "the threshold at 0 K of dissociative ionisation, in eV", "methods_and_checks": ["A threshold is the least energy that an electron has to bring for the parts at rest, with no barrier or resonance calculated, and a negative one means that the step gives out energy. Single points in PySCF, in a triple-zeta basis with diffuse functions (quadruple zeta for CCSD(T)), on ωB97X-D3(BJ) structures, with a shared spin–orbit shift and, unless the value is vertical, zero-point energy. A member may never have been made. Each ion has the lowest form that any start reached. Other isomers weren't searched for, and may lie lower. The check that follows covers only the members that are marked as within it. On 16 measured thresholds of dissociative ionisation (of halomethanes, three hydrides and three carbonyls), ωB97M-V is off by a mean of 0.25 eV (2.1%), which passes the limit of 3% that was set beforehand, as do its trends."], "members": [{"member": "e⁻ + SbHCl → SbCl⁺ + H + 2 e⁻ (X = H)", "ωB97M-V": 10.87, "PBE0-D3(BJ)": 10.87, "r²SCAN-D4": 10.96, "B2GP-PLYP-D3(BJ)": 10.77, "CCSD(T)": 10.86}, {"member": "e⁻ + SbFCl → SbCl⁺ + F + 2 e⁻ (X = F)", "ωB97M-V": 12.71, "PBE0-D3(BJ)": 12.67, "r²SCAN-D4": 12.86, "B2GP-PLYP-D3(BJ)": 12.67, "CCSD(T)": 12.73}, {"member": "e⁻ + SbCl2 → SbCl⁺ + Cl + 2 e⁻ (X = Cl)", "ωB97M-V": 11.58, "PBE0-D3(BJ)": 11.66, "r²SCAN-D4": 11.74, "B2GP-PLYP-D3(BJ)": 11.51, "CCSD(T)": 11.52}, {"member": "e⁻ + SbClBr → SbCl⁺ + Br + 2 e⁻ (X = Br)", "ωB97M-V": 10.97, "PBE0-D3(BJ)": 11.17, "r²SCAN-D4": 11.25, "B2GP-PLYP-D3(BJ)": 11.02, "CCSD(T)": 10.98}], "agreement": {"margin": 0.05, "all methods": {"on_each_member's_sign": {"agree": 4, "disagree": 0}, "on_each_pair's_order": {"agree": 6, "disagree": 0}}, "PBE0-D3(BJ) against ωB97M-V": {"on_each_member's_sign": {"agree": 4, "disagree": 0}, "on_each_pair's_order": {"agree": 6, "disagree": 0}, "mean_difference": 0.06, "mean_absolute_difference_as_percent_of_the_mean_size": 0.7, "mean_absolute_difference_in_changes_between_members_as_percent_of_their_mean_size": 13.1}, "r²SCAN-D4 against ωB97M-V": {"on_each_member's_sign": {"agree": 4, "disagree": 0}, "on_each_pair's_order": {"agree": 6, "disagree": 0}, "mean_difference": 0.17, "mean_absolute_difference_as_percent_of_the_mean_size": 1.5, "mean_absolute_difference_in_changes_between_members_as_percent_of_their_mean_size": 9.5}, "B2GP-PLYP-D3(BJ) against ωB97M-V": {"on_each_member's_sign": {"agree": 4, "disagree": 0}, "on_each_pair's_order": {"agree": 6, "disagree": 0}, "mean_difference": -0.04, "mean_absolute_difference_as_percent_of_the_mean_size": 0.6, "mean_absolute_difference_in_changes_between_members_as_percent_of_their_mean_size": 7.8}, "CCSD(T) against ωB97M-V": {"on_each_member's_sign": {"agree": 4, "disagree": 0}, "on_each_pair's_order": {"agree": 6, "disagree": 0}, "mean_difference": -0.01, "mean_absolute_difference_as_percent_of_the_mean_size": 0.2, "mean_absolute_difference_in_changes_between_members_as_percent_of_their_mean_size": 4.2}}}, {"quantity": "the threshold at 0 K of dissociative attachment, with the electron on what remains, in eV", "methods_and_checks": ["A threshold is the least energy that an electron has to bring for the parts at rest, with no barrier or resonance calculated, and a negative one means that the step gives out energy. Single points in PySCF, in a triple-zeta basis with diffuse functions (quadruple zeta for CCSD(T)), on ωB97X-D3(BJ) structures, with a shared spin–orbit shift and, unless the value is vertical, zero-point energy. A member may never have been made. Each ion has the lowest form that any start reached. Other isomers weren't searched for, and may lie lower. Thresholds of attachment aren't checked against measurements."], "members": [{"member": "e⁻ + SbHCl → SbCl⁻ + H (X = H)", "ωB97M-V": 0.97, "PBE0-D3(BJ)": 0.96, "r²SCAN-D4": 1.03, "B2GP-PLYP-D3(BJ)": 0.96, "CCSD(T)": 0.97}, {"member": "e⁻ + SbFCl → SbCl⁻ + F (X = F)", "ωB97M-V": 2.8, "PBE0-D3(BJ)": 2.76, "r²SCAN-D4": 2.93, "B2GP-PLYP-D3(BJ)": 2.85, "CCSD(T)": 2.84}, {"member": "e⁻ + SbCl2 → SbCl⁻ + Cl (X = Cl)", "ωB97M-V": 1.67, "PBE0-D3(BJ)": 1.76, "r²SCAN-D4": 1.81, "B2GP-PLYP-D3(BJ)": 1.7, "CCSD(T)": 1.63}, {"member": "e⁻ + SbClBr → SbCl⁻ + Br (X = Br)", "ωB97M-V": 1.06, "PBE0-D3(BJ)": 1.26, "r²SCAN-D4": 1.32, "B2GP-PLYP-D3(BJ)": 1.21, "CCSD(T)": 1.09}], "agreement": {"margin": 0.05, "all methods": {"on_each_member's_sign": {"agree": 4, "disagree": 0}, "on_each_pair's_order": {"agree": 6, "disagree": 0}}, "PBE0-D3(BJ) against ωB97M-V": {"on_each_member's_sign": {"agree": 4, "disagree": 0}, "on_each_pair's_order": {"agree": 6, "disagree": 0}, "mean_difference": 0.06, "mean_absolute_difference_as_percent_of_the_mean_size": 5.2, "mean_absolute_difference_in_changes_between_members_as_percent_of_their_mean_size": 13.4}, "r²SCAN-D4 against ωB97M-V": {"on_each_member's_sign": {"agree": 4, "disagree": 0}, "on_each_pair's_order": {"agree": 6, "disagree": 0}, "mean_difference": 0.148, "mean_absolute_difference_as_percent_of_the_mean_size": 9.1, "mean_absolute_difference_in_changes_between_members_as_percent_of_their_mean_size": 10.0}, "B2GP-PLYP-D3(BJ) against ωB97M-V": {"on_each_member's_sign": {"agree": 4, "disagree": 0}, "on_each_pair's_order": {"agree": 6, "disagree": 0}, "mean_difference": 0.055, "mean_absolute_difference_as_percent_of_the_mean_size": 3.7, "mean_absolute_difference_in_changes_between_members_as_percent_of_their_mean_size": 8.2}, "CCSD(T) against ωB97M-V": {"on_each_member's_sign": {"agree": 4, "disagree": 0}, "on_each_pair's_order": {"agree": 6, "disagree": 0}, "mean_difference": 0.0075, "mean_absolute_difference_as_percent_of_the_mean_size": 1.7, "mean_absolute_difference_in_changes_between_members_as_percent_of_their_mean_size": 4.4}}}]}